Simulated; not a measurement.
{"material": "amorphous SiO₂/largely crystalline HfO₂ with an oxide layer of 75% Yb and 25% Sr", "family": "dipole layers between amorphous silica and largely crystalline hafnia", "design": {"dopant": "Yb", "codopant": "Sr", "share": 25}, "added_cations_1e14_per_cm2": {"Sr": 1.81, "Yb": 5.44}, "method": "Learned potentials made this structure. NEP89 quenched the two films, and PET-MAD relaxed them, and then, with every mass set to 25 u, melted the middle of the stack at 5000 K, held it at 3200 K for 4.5 ps, cooled it to 1400 K in 9 ps and then to 100 K, and relaxed it. r²SCAN in VASP at 420 eV (PAW, Γ point, dipole correction) then relaxed it for up to 12 steps, towards 0.12 eV/Å. Atoms tagged 0 stayed where the potentials put them, and those tagged 2 moved as one body. A threshold shift is the vacuum step of a blank, which is the same stack with a layer of HfO₂, less this stack's. The learned potential is poor for open 4f shells, so it melted Lu in place of Yb, and only the DFT relaxation tells the two apart. There Yb is trivalent, with its 4f electrons held in the core, so their levels are left out of the gap. Our DFT code has no PAW file of Eu, Gd or Yb with 4f in the core, so VASP calculated these cells. The undoped ones are our DFT code's.", "check_against_measurements": "This method missed its check: for six elements, differences between mean shifts were 0.32 V off, where 0.25 was allowed and predicting no change gives 0.44. That supports a large change's direction, and not its size. The other quantities are unchecked. Measured with Sr alone, in other stacks: the most negative of five caps of unknown dose (Kirsch et al., Applied Physics Letters, 2008), whose shifts were 0.25 to 0.6 V in size (Sivasubramani et al., VLSI Symposium 2007). No measured shift was compared for Yb.", "limits": "There is no silicon channel, gate metal or fixed charge, and the layer was put at the interface by hand. The potentials have no explicit long-range electrostatics. PET-MAD's energies favour large dipoles more than r²SCAN's do, so it probably exaggerates differences between layers. The slab's free faces can set its gap. The melt's height is fixed by an assumed volume for each oxide, which the added thickness mostly repeats.", "note": "This is one small glass. Its step scatters from glass to glass by 0.6 to 1.2 V, depending on the layer, so only the mean of many is a prediction. A state's shares are of its weight inside VASP's PAW spheres, and another division would give other shares.", "zero_of_the_shifts": "The blank only adds HfO₂ to HfO₂, which should shift nothing, yet its vacuum step lies 0.26 ± 0.05 V from that of the stack with no layer, for an unknown cause. So the zero of these shifts is unsure by about that much, and those from the blank were mostly more negative than the measured ones.", "threshold_shift_of_all_cells_V": {"mean": -0.468, "standard_error": 0.078, "cells": 127, "mean_from_the_stack_with_no_layer": -0.205}, "r2SCAN": {"vacuum_step_hafnia_less_silica_eV": 0.159, "slab_gap_eV": 3.804, "highest_filled_state_shares": {"Si": 0.0, "O": 0.88, "Hf": 0.05, "Yb": 0.07, "Sr": 0.0}, "lowest_empty_state_shares": {"Si": 0.3, "O": 0.48, "Hf": 0.03, "Yb": 0.15, "Sr": 0.05}, "threshold_shift_V": -1.425, "largest_force_left_eV_per_angstrom": 0.091, "dopants": {"Sr": {"effective_coordination_number": 4.05, "oxygen_bond_angstrom": 2.559, "share_of_its_oxygens_on_Si": 0.78, "share_of_its_oxygens_on_Hf": 0.22}, "Yb": {"effective_coordination_number": 4.99, "oxygen_bond_angstrom": 2.189, "share_of_its_oxygens_on_Si": 0.41, "share_of_its_oxygens_on_Hf": 0.72}}, "Si_O_Si_bridges": 40, "oxygens_on_one_Si": 17, "O_O_bonds": 0}, "structure_from_the_learned_potentials": {"cell_angstrom": [10.5, 10.5, 29.0], "elements": "Si O Si O O O O O O Si O O Si O O O Si O O O Si O O O Si O O O O O Si O Si Si Si Si Si Si O O O O O Si Si O O O Si O O Si O Si Si O O Si O Si O O O O Si O O O O O Si O O O O Hf O O O O Hf O O Hf O Hf Hf O O O O O Hf O Hf O Hf O Hf Hf Hf O Hf O Hf O Hf O Hf O O Hf O O Hf O Hf O O O O O O Hf Hf Hf Hf O O O O Hf O O O O O O O O O Hf O O Yb O O Yb Yb O Sr Yb O Sr Yb O O O O O Yb O O", "tags": "1101011001111011100000001111101011110001110010010010100110011011100100011222211212221212111121121112121222112221121122111211122112222222111122121111111111111111111", "positions_angstrom": [[4.115, 4.49, 17.712], [10.168, 2.883, 12.245], [9.562, 9.841, 6.404], [1.014, 8.99, 12.715], [8.583, 8.67, 5.796], [4.739, 6.23, 11.688], [7.909, 1.973, 10.065], [3.155, 3.699, 7.959], [9.185, 4.072, 5.699], [3.46, 6.609, 10.788], [1.292, 8.816, 9.988], [7.936, 9.738, 10.213], [6.993, 8.575, 9.508], [2.905, 9.26, 7.692], [3.643, 7.764, 9.683], [9.845, 5.397, 13.134], [2.756, 9.085, 9.32], [1.441, 1.63, 7.395], [7.373, 2.01, 5.879], [2.531, 6.176, 7.409], [7.741, 3.559, 6.33], [5.068, 5.57, 7.689], [2.299, 7.861, 5.468], [6.284, 1.317, 8.15], [7.537, 0.615, 10.997], [3.465, 10.294, 10.255], [9.948, 7.365, 11.336], [2.113, 6.902, 11.629], [5.571, 7.294, 13.702], [8.574, 0.166, 7.421], [3.555, 0.184, 15.582], [7.752, 3.458, 7.986], [5.071, 8.36, 14.84], [6.723, 2.63, 9.011], [0.244, 3.992, 13.357], [5.012, 9.912, 10.69], [7.122, 0.737, 6.894], [2.515, 6.272, 5.792], [0.587, 4.054, 7.415], [8.348, 0.774, 12.336], [5.878, 0.73, 11.148], [3.278, 5.283, 9.846], [2.121, 0.061, 5.491], [1.067, 1.28, 5.826], [6.045, 7.272, 12.035], [4.037, 5.784, 5.315], [10.129, 0.573, 5.492], [5.276, 8.809, 11.841], [3.575, 5.255, 8.243], [0.416, 9.106, 6.916], [3.997, 7.446, 15.694], [7.108, 8.424, 6.495], [9.008, 9.036, 17.271], [5.492, 5.781, 6.128], [1.964, 9.177, 6.366], [5.615, 9.398, 9.283], [7.584, 6.559, 12.578], [1.657, 3.068, 8.131], [7.347, 8.009, 8.055], [9.037, 6.112, 11.868], [6.77, 7.343, 10.499], [6.373, 9.893, 6.336], [6.4, 8.83, 15.579], [1.285, 2.944, 9.686], [0.906, 8.071, 11.433], [0.985, 2.749, 5.117], [1.237, 5.369, 5.243], [5.561, 3.332, 9.768], [6.233, 7.219, 5.862], [6.572, 4.59, 5.802], [0.334, 4.105, 5.814], [10.053, 3.279, 14.65], [8.071, 9.799, 19.725], [2.335, 8.267, 22.063], [0.572, 3.334, 23.878], [4.084, 7.153, 22.349], [5.829, 5.747, 21.864], [9.253, 1.172, 17.672], [4.048, 1.277, 20.1], [7.588, 0.527, 23.815], [3.972, 8.138, 17.87], [4.08, 3.338, 23.876], [0.578, 0.524, 23.82], [4.077, 1.902, 22.351], [0.69, 4.563, 19.96], [0.584, 7.15, 22.356], [9.244, 5.302, 19.746], [7.576, 3.336, 23.874], [7.287, 4.696, 19.379], [9.578, 6.436, 18.054], [7.505, 1.827, 20.151], [1.63, 1.317, 17.897], [9.326, 4.486, 23.451], [9.595, 0.267, 15.203], [7.381, 3.01, 18.243], [2.322, 0.49, 21.866], [8.988, 1.686, 14.019], [0.216, 9.881, 19.108], [0.27, 10.38, 16.893], [2.326, 4.485, 23.451], [2.307, 0.427, 19.686], [5.828, 3.018, 22.056], [0.76, 6.405, 16.732], [4.076, 5.777, 23.817], [0.574, 1.9, 22.349], [4.09, 8.585, 23.878], [9.329, 8.353, 19.101], [9.37, 3.375, 18.852], [5.829, 4.487, 23.445], [7.583, 8.586, 23.876], [5.834, 8.27, 22.054], [5.668, 2.904, 15.663], [2.254, 6.785, 17.935], [9.327, 5.746, 21.87], [2.148, 5.988, 19.806], [5.675, 8.495, 18.8], [9.337, 9.738, 23.447], [9.337, 8.268, 22.062], [3.94, 6.835, 20.252], [5.272, 3.352, 17.793], [7.207, 1.658, 14.878], [0.588, 8.583, 23.883], [2.913, 4.235, 18.818], [9.295, 0.932, 19.684], [0.919, 3.204, 18.439], [7.579, 1.902, 22.345], [5.836, 9.735, 23.446], [7.981, 7.071, 20.175], [2.91, 9.175, 19.178], [5.831, 0.493, 21.864], [7.575, 5.779, 23.823], [7.584, 7.153, 22.35], [4.08, 0.527, 23.819], [2.325, 3.014, 22.066], [9.332, 0.493, 21.859], [2.32, 5.742, 21.868], [0.438, 7.119, 20.214], [4.063, 9.94, 16.916], [4.825, 5.958, 17.892], [3.558, 4.25, 16.219], [0.578, 5.775, 23.828], [2.335, 9.736, 23.451], [4.013, 9.564, 14.35], [9.326, 3.02, 22.058], [9.717, 3.247, 10.279], [7.388, 3.831, 16.431], [6.527, 1.131, 17.731], [5.941, 0.13, 19.586], [5.98, 6.424, 19.648], [1.572, 6.431, 14.9], [3.578, 2.975, 10.944], [7.612, 10.397, 16.388], [0.752, 4.434, 16.963], [7.284, 5.817, 14.977], [3.339, 5.247, 14.454], [1.864, 4.144, 13.242], [8.932, 5.05, 10.674], [0.811, 8.479, 16.369], [4.241, 1.569, 15.234], [0.642, 1.755, 20.238], [1.898, 8.547, 14.538], [5.412, 4.322, 14.337], [1.934, 0.09, 15.447]]}, "structure_after_r2SCAN": {"cell_angstrom": [10.5, 10.5, 29.0], "elements": "Si O Si O O O O O O Si O O Si O O O Si O O O Si O O O Si O O O O O Si O Si Si Si Si Si Si O O O O O Si Si O O O Si O O Si O Si Si O O Si O Si O O O O Si O O O O O Si O O O O Hf O O O O Hf O O Hf O Hf Hf O O O O O Hf O Hf O Hf O Hf Hf Hf O Hf O Hf O Hf O Hf O O Hf O O Hf O Hf O O O O O O Hf Hf Hf Hf O O O O Hf O O O O O O O O O Hf O O Yb O O Yb Yb O Sr Yb O Sr Yb O O O O O Yb O O", "tags": "1101011001111011100000001111101011110001110010010010100110011011100100011222211212221212111121121112121222112221121122111211122112222222111122121111111111111111111", "positions_angstrom": [[4.308, 4.83, 17.6], [10.378, 3.033, 12.266], [9.562, 9.841, 6.404], [1.172, 9.172, 12.643], [8.583, 8.67, 5.796], [4.787, 6.279, 11.729], [7.931, 2.009, 10.032], [3.155, 3.699, 7.959], [9.185, 4.072, 5.699], [3.528, 6.658, 10.785], [1.354, 8.86, 9.956], [7.999, 9.767, 10.23], [7.05, 8.604, 9.517], [2.905, 9.26, 7.692], [3.726, 7.796, 9.66], [10.018, 5.529, 13.148], [2.824, 9.116, 9.32], [1.441, 1.63, 7.395], [7.373, 2.01, 5.879], [2.531, 6.176, 7.409], [7.741, 3.559, 6.33], [5.068, 5.57, 7.689], [2.299, 7.861, 5.468], [6.284, 1.317, 8.15], [7.63, 0.667, 11.006], [3.54, 10.331, 10.235], [10.028, 7.48, 11.368], [2.188, 6.993, 11.617], [5.651, 7.446, 13.698], [8.574, 0.166, 7.421], [3.793, 0.509, 15.47], [7.752, 3.458, 7.986], [5.264, 8.65, 14.77], [6.716, 2.636, 9.015], [0.472, 4.16, 13.371], [5.086, 9.971, 10.685], [7.122, 0.737, 6.894], [2.515, 6.272, 5.792], [0.587, 4.054, 7.415], [8.531, 0.942, 12.271], [5.976, 0.755, 11.184], [3.321, 5.326, 9.85], [2.121, 0.061, 5.491], [1.067, 1.28, 5.826], [6.125, 7.323, 12.047], [4.037, 5.784, 5.315], [10.129, 0.573, 5.492], [5.329, 8.846, 11.807], [3.575, 5.255, 8.243], [0.416, 9.106, 6.916], [4.17, 7.808, 15.664], [7.108, 8.424, 6.495], [9.222, 9.364, 17.189], [5.492, 5.781, 6.128], [1.964, 9.177, 6.366], [5.69, 9.452, 9.278], [7.69, 6.658, 12.592], [1.657, 3.068, 8.131], [7.347, 8.009, 8.055], [9.152, 6.202, 11.902], [6.819, 7.365, 10.497], [6.373, 9.893, 6.336], [6.657, 9.09, 15.411], [1.298, 2.96, 9.688], [0.995, 8.171, 11.433], [0.985, 2.749, 5.117], [1.237, 5.369, 5.243], [5.543, 3.325, 9.773], [6.233, 7.219, 5.862], [6.572, 4.59, 5.802], [0.334, 4.105, 5.814], [10.334, 3.406, 14.659], [8.269, 10.165, 19.6], [2.531, 8.666, 21.92], [0.768, 3.732, 23.735], [4.28, 7.552, 22.207], [6.026, 6.146, 21.721], [9.494, 1.494, 17.558], [4.252, 1.667, 19.968], [7.784, 0.926, 23.672], [4.15, 8.486, 17.8], [4.276, 3.736, 23.733], [0.774, 0.924, 23.678], [4.274, 2.301, 22.208], [0.87, 4.936, 19.822], [0.78, 7.549, 22.213], [9.44, 5.669, 19.628], [7.772, 3.735, 23.731], [7.48, 5.077, 19.278], [9.789, 6.801, 17.945], [7.712, 2.196, 20.019], [1.834, 1.688, 17.783], [9.522, 4.885, 23.308], [9.804, 0.484, 15.114], [7.57, 3.385, 18.185], [2.518, 0.889, 21.723], [9.213, 1.894, 13.953], [0.413, 10.241, 19.013], [0.494, 10.713, 16.818], [2.522, 4.884, 23.308], [2.512, 0.839, 19.571], [6.024, 3.417, 21.913], [0.965, 6.756, 16.628], [4.272, 6.176, 23.674], [0.77, 2.299, 22.206], [4.286, 8.984, 23.735], [9.541, 8.706, 19.018], [9.555, 3.761, 18.695], [6.025, 4.886, 23.302], [7.78, 8.985, 23.733], [6.03, 8.669, 21.912], [5.931, 3.195, 15.59], [2.447, 7.136, 17.835], [9.523, 6.145, 21.728], [2.34, 6.333, 19.688], [5.88, 8.858, 18.675], [9.533, 10.137, 23.304], [9.533, 8.667, 21.92], [4.123, 7.244, 20.098], [5.47, 3.692, 17.679], [7.448, 1.937, 14.805], [0.785, 8.982, 23.74], [3.103, 4.594, 18.708], [9.501, 1.274, 19.564], [1.089, 3.572, 18.307], [7.775, 2.301, 22.202], [6.033, 10.134, 23.303], [8.181, 7.447, 20.045], [3.098, 9.601, 19.026], [6.027, 0.892, 21.721], [7.771, 6.178, 23.68], [7.78, 7.552, 22.208], [4.276, 0.926, 23.677], [2.521, 3.413, 21.923], [9.528, 0.892, 21.717], [2.516, 6.141, 21.725], [0.634, 7.487, 20.086], [4.328, 10.257, 16.786], [5.041, 6.29, 17.781], [3.724, 4.611, 16.119], [0.774, 6.174, 23.685], [2.531, 10.135, 23.309], [4.248, 9.873, 14.229], [9.522, 3.419, 21.915], [9.75, 3.27, 10.334], [7.616, 4.139, 16.345], [6.745, 1.493, 17.616], [6.143, 0.484, 19.467], [6.176, 6.802, 19.537], [1.816, 6.755, 14.806], [3.555, 3.071, 11.082], [7.821, 10.694, 16.321], [0.942, 4.803, 16.845], [7.468, 6.202, 15.097], [3.597, 5.576, 14.348], [2.085, 4.342, 13.185], [9.045, 5.113, 10.727], [1.018, 8.812, 16.274], [4.488, 1.887, 15.11], [0.831, 2.147, 20.102], [2.123, 8.862, 14.468], [5.661, 4.62, 14.303], [2.17, 0.421, 15.345]]}, "run_times": ["melt and quench of 2 cells with the learned potential PET-MAD, 64 runs (163 atoms): 2,283 to 5,986 s each on 4 vCPUs (AMD EPYC, Intel Xeon).", "r²SCAN relaxation in VASP, 127 runs (163 atoms): 1,312 to 5,011 s each on 16 vCPUs (AMD EPYC, Intel Xeon).", "HSE06 single point in VASP, 4 runs (163 atoms): 970 to 1,998 s each on 16 vCPUs (AMD EPYC)."]}